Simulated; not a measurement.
{"formula": "CuBi", "space_group": "Pmma", "property": "orbital make-up of the electronic states", "method": {"name": "r²SCAN+rVV10, with Löwdin's projections of the states", "program": "our DFT code", "known_error": "In our tests on 61 crystals, our DFT code and VASP agreed within 0.05 eV on a centre and 1 point on a share nine times in ten, but another choice of orbitals often changes a share by 10 to 60% of itself, and typically moves a centre by 0.1 eV, or by 0.3 for an early metal's d and 0.7 for a metal's p."}, "notes": ["Our DFT code projects the states on free atoms' orbitals, made orthogonal by Löwdin's method, and our own script averages over energy, so counts and shares are approximate.", "A shell's centre is the mean energy of the middle 80% of its filled states, over all its element's atoms, and its marks are the means around their 10% and 90% points. Its count includes its share of the bonds, so a formally empty shell has one too.", "Energies are from the Fermi level, and states are counted down to −12 eV, or −17 for Bi 6s and Bi 6p. A shell may have gaps between its marks, so its centre is a mean and needn't be a level. Weight in a distant band can pull a mark far out, and the centre too.", "Densities of states are of both spins, and are converged to about 5%, except beside narrow peaks and in dips. Those at the Fermi level are averaged over about 0.1 eV, so beside a steep edge they take in its tail.", "The rest of the states lies in shells that aren't named, such as most elements' outer s, or in no orbital, as between the atoms. Most metals' empty p shells aren't projected on, so their neighbours' counts and shares take in part of that weight.", "These states are calculated without spin–orbit coupling, which would split Bi 6p.", "The remaining notes are on the crystal's structure and ground state.", "The measured crystal that matches it was made under high pressure, and may be only metastable at normal pressure."], "caution": "The crystal's structure or ground state is in some doubt; see the notes after the results.", "values": {"filled_shells": {"Cu 3d": {"electrons_per_atom": 9.8, "centre_eV": -3.19, "lower_mark_eV": -4.3, "upper_mark_eV": -2.1}, "Bi 6s": {"electrons_per_atom": 1.9, "centre_eV": -10.94, "lower_mark_eV": -12.8, "upper_mark_eV": -5.0}, "Bi 6p": {"electrons_per_atom": 3.3, "centre_eV": -3.11, "lower_mark_eV": -6.8, "upper_mark_eV": -0.7}}, "states_at_the_fermi_level_per_eV_per_atom": 0.29, "mean_states_per_eV_per_atom_in_ranges_from_the_fermi_level": {"−1.5 to 0 eV": 0.43, "−0.3 to 0 eV": 0.31, "0 to 0.3 eV": 0.25, "0 to 1.5 eV": 0.3}, "shares_at_the_fermi_level_percent": {"Bi 6p": 72, "Cu 3d": 15, "Bi 6s": 4, "the rest": 9}, "states_at_the_fermi_level_per_eV_per_atom_of_its_element": {"Cu 3d": 0.086, "Bi 6s": 0.026, "Bi 6p": 0.42}}, "structure": {"cell": {"a": 5.12, "b": 4.217, "c": 8.024}, "sites": [["Cu", "2a", 0, 0, 0], ["Cu", "2f", 0.25, 0.5, 0.0784], ["Bi", "2e", 0.25, 0, 0.3115], ["Bi", "2f", 0.25, 0.5, 0.7459]], "relaxed_in": "r²SCAN+rVV10", "starting_structure": "a measured one from the Crystallography Open Database"}, "ground_state": {"method": "r²SCAN+rVV10", "program": "our DFT code", "energy_above_hull_meV_per_atom": 78, "magnetic_order": "none"}, "notes_on_the_results": {"notes": ["Within 1.5 eV of the Fermi level the density of states, per eV and atom and averaged over about 0.1 eV, is highest (0.60) at the lower end of that range. Within 1.5 eV of the Fermi level it is lowest (0.24) at +0.25 eV.", "The remaining notes are on the crystal's structure and ground state.", "Learned potentials relaxed some other structures of this formula and put them higher, and DFT didn't calculate them, so one may still be lower."]}, "run_times": {"this_property": ["Our DFT code, r²SCAN+rVV10 single point with density of states (8 atoms, 315 k-points, 1,664-point k-mesh for the density of states): 15 s on 16 vCPUs (AMD EPYC)."]}}